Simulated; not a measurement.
{"formula": "Lu2MnTiO6", "space_group": "P2_1/c", "property": "relaxed structure and formation energy", "method": {"name": "r²SCAN+U (U = 1.7 eV on Mn and 1.4 eV on Ti)", "program": "dft", "known_error": "On oxides and halides with a U in our tests, it missed measured formation enthalpies by 0.03 eV per atom and volumes by 1% on average. Its competing phases and elements may have used any of our builds. Put on one zero, their energies agreed within 0.13 meV per atom in nine of ten, but about one magnetic run in fifty ended in another state."}, "notes": ["A learned potential took the relaxation's first steps, and DFT finished it. No distortion of lower symmetry was looked for, except any that an order of spins or orbitals brings, so the crystal may be unstable against one.", "The hull is built from a list of measured and predicted phases of these elements, in the same method. Most of those were relaxed by a learned potential and then loosely by DFT, which in a few left the potential's cell as it was.", "The energies of the metals with a U, and of O₂, F₂ and Cl₂, each have a shift that is fitted to measured formation enthalpies.", "A label such as O1 counts that element's sites, in the structure's order.", "The formation energy is relative to hcp Lu (ferromagnetic in r²SCAN, unlike the real metal; the moments lower that metal by about 25 meV per Lu atom), Mn's fitted energy, Ti's fitted energy and O₂'s fitted energy.", "Our list of phases has no other structure of this formula, so none was compared.", "Its gap is called direct or indirect in the zone of the magnetic cell, which is twice as large as the crystal's primitive cell and folds its bands.", "In our tests on oxides of divalent Mn or Ni, the gap in r²SCAN with a U was mostly too narrow, by up to 1.8 eV.", "r²SCAN+U can choose the wrong magnetic order, or give one to a crystal that really has none."], "values": {"formation_energy_eV_per_atom": -3.378, "energy_above_hull_meV_per_atom": 16, "band_gap_eV": 2.14, "gap_is_direct": false, "least_direct_gap_eV": 2.16, "density_g_per_cm3": 7.99, "volume_Å3_per_atom": 11.41, "magnetic_order": "antiferromagnetic", "kind_of_order_is_decided_in_this_method": true, "net_moment_μB_per_formula_unit": 0.0, "dimensions_of_bonding": 3, "is_polar": false, "nearest_neighbours_Å": {"Ti–O": 1.94, "Mn–O": 2.12, "Lu–O": 2.17}, "neighbours": {"Lu": "8 O at 2.17 to 2.90 Å [1 more O at 3.29 Å]", "Mn": "6 O (2 at 2.12, 2 at 2.14 and 2 at 2.21 Å) [MnO₆ octahedron, angles 85 to 95°]", "Ti": "6 O (2 at 1.94 and 4 at 1.98 Å) [TiO₆ octahedron]", "O1": "1 Ti at 1.94 Å, 1 Mn at 2.12 Å and 3 Lu (1 at 2.21, 1 at 2.50 and 1 at 2.71 Å)", "O2": "1 Ti at 1.98 Å, 1 Mn at 2.14 Å and 3 Lu (1 at 2.21, 1 at 2.41 and 1 at 2.90 Å)", "O3": "1 Ti at 1.98 Å, 2 Lu at 2.17 and 2.24 Å and 1 Mn at 2.21 Å"}, "shortest_distances_of_other_pairs_Å": {"Lu–Mn": 3.08, "Lu–Ti": 3.13, "Lu–Lu": 3.67, "Mn–Ti": 3.84}, "lowest_mixture_of_other_formulas": [{"formula": "Lu2O3", "space_group": "Ia-3", "share_of_atoms": 0.5, "formation_energy_eV_per_atom": -3.949, "structure_is_from": "the Materials Project"}, {"formula": "MnTiO3", "space_group": "R-3", "share_of_atoms": 0.5, "formation_energy_eV_per_atom": -2.84, "structure_is_from": "the Materials Project"}], "energy_above_that_mixture_meV_per_atom": 16}, "structure": {"cell": {"a": 5.25, "b": 5.606, "c": 9.301, "beta": 123.56}, "sites": [["Lu", "4e", 0.2209, 0.0689, 0.745], ["Mn", "2a", 0, 0, 0], ["Ti", "2d", 0.5, 0, 0.5], ["O", "4e", 0.1386, 0.1815, 0.4391], ["O", "4e", 0.2468, 0.7064, 0.4225], ["O", "4e", 0.4002, 0.061, 0.2647]], "relaxed_in": "r²SCAN+U (U = 1.7 eV on Mn and 1.4 eV on Ti)", "before_relaxation": {"source": "a calculated one from the Open Quantum Materials Database", "space_group": "P2_1/c", "cell": {"a": 5.226, "b": 5.6, "c": 9.241, "beta": 123.71}, "sites": [["Lu", "4e", 0.2223, 0.0714, 0.7456], ["Mn", "2a", 0, 0, 0], ["Ti", "2d", 0.5, 0, 0.5], ["O", "4e", 0.1332, 0.1807, 0.4376], ["O", "4e", 0.2491, 0.7028, 0.4228], ["O", "4e", 0.4002, 0.0618, 0.2624]]}}, "notes_on_the_results": {"notes": ["Through its 8 O, Lu shares faces with 1 Mn and 1 Ti, edges with 4 Lu, 2 Mn and 2 Ti, and corners with 6 Lu, 1 Mn and 1 Ti. Through its 6 O, Mn shares faces with 2 Lu, edges with 4 Lu, and corners with 2 Lu and 6 Ti. Through its 6 O, Ti shares faces with 2 Lu, edges with 4 Lu, and corners with 2 Lu and 6 Mn.", "The relaxed crystal is itself among the listed phases, one from OQMD.", "Occupations of the d shells' natural orbitals, out of 1 for each spin, with U = 1.7 eV on Mn and 1.4 eV on Ti: Mn, majority 1.00, 0.99 × 2, 0.98 × 2 and minority 0.11, 0.10, 0.04, 0.03 × 2; Ti, 0.31, 0.30, 0.18, 0.17, 0.16 in both spins."]}, "run_times": {"relaxation_and_ground_state": ["The learned potential PET-OMat, first guess at the structure, which DFT may not use (20 atoms): 9 s on 4 vCPUs (AMD EPYC).", "r²SCAN+U single point, 16 runs (spin-polarised): from 13 s (20 atoms, 36 k-points, light settings) to 3.2 min (40 atoms, 96 k-points) on 4 vCPUs, summing to 16 min.", "r²SCAN+U relaxation (20 atoms, 48 k-points, spin-polarised, 6 steps): 88 s on 4 vCPUs (Intel Xeon Platinum 8375C).", "r²SCAN+U single point with band energies, 2 runs (40 atoms, 96 k-points, spin-polarised): 68 s (bands at 76 k-points) and 80 s (bands at 40 k-points) on 16 vCPUs (AMD EPYC).", "r²SCAN+U single point with band energies (40 atoms, 96 k-points, bands at 10 k-points, spin-polarised): 2.6 min on 4 vCPUs (Intel Xeon 6975P-C).", "Together these used 2.0 vCPU-hours."]}}